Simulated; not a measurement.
{"formula": "La2Rh4PdSn3", "space_group": "P-4m2", "property": "orbital make-up of the electronic states", "method": {"name": "r²SCAN, with Löwdin's projections of the states", "program": "our DFT code", "known_error": "In our tests on 61 crystals, our DFT code and VASP agreed within 0.05 eV on a centre and 1 point on a share nine times in ten, but another choice of orbitals often changes a share by 10 to 60% of itself, and typically moves a centre by 0.1 eV, or by 0.3 for an early metal's d and 0.7 for a metal's p."}, "notes": ["Our DFT code projects the states on free atoms' orbitals, made orthogonal by Löwdin's method, and our own script averages over energy, so counts and shares are approximate.", "A shell's centre is the mean energy of the middle 80% of its filled states, over all its element's atoms, and its marks are the means around their 10% and 90% points. Its count includes its share of the bonds, so a formally empty shell has one too.", "Energies are from the Fermi level, and states are counted down to −12 eV, or −17 for La 5d, Sn 5s and Sn 5p. A shell may have gaps between its marks, so its centre is a mean and needn't be a level. Weight in a distant band can pull a mark far out, and the centre too.", "Densities of states are of both spins, and are converged to about 5%, except beside narrow peaks and in dips. Those at the Fermi level are averaged over about 0.1 eV, so beside a steep edge they take in its tail.", "The rest of the states lies in shells that aren't named, such as most elements' outer s, or in no orbital, as between the atoms. Most metals' empty p shells aren't projected on, so their neighbours' counts and shares take in part of that weight.", "The d shell of La is wide enough to take in part of the neighbours' states, so its weight in the filled states and at the Fermi level can be too high.", "The f shell of La is empty in the free atom, so its count is mixed in from other states, and its weight in the filled states and at the Fermi level depends much on the projection.", "These states are calculated without spin–orbit coupling, which would split Sn 5p."], "structure": {"cell": {"a": 4.132, "c": 12.311}, "sites": [["La", "2g", 0, 0.5, 0.2797], ["Rh", "1a", 0, 0, 0], ["Rh", "1b", 0.5, 0.5, 0], ["Rh", "2g", 0, 0.5, 0.6598], ["Pd", "1c", 0.5, 0.5, 0.5], ["Sn", "1d", 0, 0, 0.5], ["Sn", "2g", 0, 0.5, 0.8734]], "relaxed_in": "r²SCAN", "starting_structure": "a calculated one from the Alexandria database"}, "values": {"filled_shells": {"La 5d": {"electrons_per_atom": 2.0, "centre_eV": -2.54, "lower_mark_eV": -6.0, "upper_mark_eV": -0.5}, "La 4f": {"electrons_per_atom": 0.2, "centre_eV": -1.77, "lower_mark_eV": -3.6, "upper_mark_eV": -0.4}, "Rh 4d": {"electrons_per_atom": 8.4, "centre_eV": -2.23, "lower_mark_eV": -3.9, "upper_mark_eV": -0.9}, "Pd 4d": {"electrons_per_atom": 9.3, "centre_eV": -2.84, "lower_mark_eV": -4.1, "upper_mark_eV": -1.2}, "Sn 5s": {"electrons_per_atom": 1.3, "centre_eV": -7.89, "lower_mark_eV": -8.7, "upper_mark_eV": -4.0}, "Sn 5p": {"electrons_per_atom": 2.6, "centre_eV": -3.05, "lower_mark_eV": -4.6, "upper_mark_eV": -0.7}}, "states_at_the_fermi_level_per_eV_per_atom": 0.52, "mean_states_per_eV_per_atom_in_ranges_from_the_fermi_level": {"−1.5 to 0 eV": 0.96, "−0.3 to 0 eV": 0.51, "0 to 0.3 eV": 0.44, "0 to 1.5 eV": 0.52}, "shares_at_the_fermi_level_percent": {"Rh 4d": 40, "Sn 5p": 23, "La 5d": 16, "Sn 5s": 5, "Pd 4d": 3, "La 4f": 3, "the rest": 10}, "states_at_the_fermi_level_per_eV_per_atom_of_its_element": {"La 5d": 0.42, "La 4f": 0.068, "Rh 4d": 0.52, "Pd 4d": 0.18, "Sn 5s": 0.085, "Sn 5p": 0.4}}, "ground_state": {"method": "r²SCAN", "program": "our DFT code", "energy_above_hull_meV_per_atom": 66, "magnetic_order": "none"}, "notes_on_the_results": {"notes": ["Within 1.5 eV of the Fermi level the density of states, per eV and atom and averaged over about 0.1 eV, is highest (1.50) at −1.35 eV. Within 1.5 eV of the Fermi level it is lowest (0.39) at +0.25 eV."]}, "run_times": {"this_property": ["Our DFT code, r²SCAN single point with density of states (10 atoms, 243 k-points, 1,536-point k-mesh for the density of states): 60 s on 16 vCPUs (Intel Xeon)."]}}